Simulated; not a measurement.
{"formula": "W2MoSe6", "space_group": "P3m1", "property": "relaxed structure and formation energy", "method": {"name": "r²SCAN+rVV10", "program": "our DFT code", "known_error": "On layered crystals in our tests, it missed measured formation enthalpies by 0.08 eV per atom and volumes by 1.9% on average. Its competing phases and elements may have used any of our builds. Put on one zero, their energies agreed within 0.13 meV per atom in nine of ten, but about one magnetic run in fifty ended in another state."}, "notes": ["A learned potential took the relaxation's first steps, and DFT finished it. No distortion of lower symmetry was looked for, except any that an order of spins or orbitals brings, so the crystal may be unstable against one.", "The values with spin–orbit coupling rest on a further run, with no atom moved. All the others leave it out. In our tests on six compounds, our DFT code and VASP differed by 0.01 eV per atom on average in the coupling's effect on the formation energy.", "The hull is built from a list of measured and predicted phases of these elements, in the same method. Most of those were relaxed by a learned potential and then loosely by DFT, which in a few left the potential's cell as it was.", "In our tests the cohesive energies of 22 transition metals missed by 0.4 eV per atom on average, and a compound carries its elements' errors in proportion.", "A label such as W1 counts that element's sites, in the structure's order.", "The formation energy is relative to bcc W, bcc Mo and trigonal Se.", "The gap in r²SCAN+rVV10 is typically 20 to 30% too narrow, by our tests."], "caution": "Some of these results are doubtful; see the notes after them.", "values": {"formation_energy_eV_per_atom": -0.652, "energy_above_hull_meV_per_atom": 11, "cohesive_energy_eV_per_atom": 4.99, "band_gap_eV": 1.11, "gap_is_direct": false, "least_direct_gap_eV": 1.34, "density_g_per_cm3": 8.13, "volume_Å3_per_atom": 21.29, "magnetic_order": "none", "formation_energy_with_spin_orbit_eV_per_atom": -0.635, "band_gap_with_spin_orbit_eV": 1.05, "least_direct_gap_with_spin_orbit_eV": 1.12, "dimensions_of_bonding": 2, "is_polar": true, "nearest_neighbours_Å": {"Mo–Se": 2.53, "W–Se": 2.53}, "neighbours": {"W1 and W2": "6 Se at 2.53 Å and 6 W at 3.30 Å [WSe₆ trigonal prism]", "Mo": "6 Se at 2.53 Å and 6 Mo at 3.30 Å [MoSe₆ trigonal prism]", "Se1, Se2, Se3 and Se6": "3 W at 2.53 Å", "Se4 and Se5": "3 Mo at 2.53 Å"}, "lowest_mixture_of_other_formulas": [{"formula": "W3MoSe8", "space_group": "P-6m2", "share_of_atoms": 0.667, "formation_energy_eV_per_atom": -0.649, "structure_is_from": "the Materials Project"}, {"formula": "WMoSe4", "space_group": "P-6m2", "share_of_atoms": 0.333, "formation_energy_eV_per_atom": -0.685, "structure_is_from": "the Materials Project"}], "energy_above_that_mixture_meV_per_atom": 9}, "structure": {"cell": {"a": 3.301, "c": 20.304}, "sites": [["W", "1a", 0, 0, 0], ["W", "1b", "1/3", "2/3", 0.3237], ["Mo", "1a", 0, 0, 0.6469], ["Se", "1a", 0, 0, 0.2417], ["Se", "1a", 0, 0, 0.4057], ["Se", "1b", "1/3", "2/3", 0.082], ["Se", "1b", "1/3", "2/3", 0.5652], ["Se", "1b", "1/3", "2/3", 0.7286], ["Se", "1b", "1/3", "2/3", 0.918]], "relaxed_in": "r²SCAN+rVV10", "before_relaxation": {"source": "a calculated one from the Alexandria database", "space_group": "P3m1", "cell": {"a": 3.323, "c": 21.915}, "sites": [["W", "1a", 0, 0, 0], ["W", "1b", "1/3", "2/3", 0.3241], ["Mo", "1a", 0, 0, 0.6468], ["Se", "1a", 0, 0, 0.2474], ["Se", "1a", 0, 0, 0.4009], ["Se", "1b", "1/3", "2/3", 0.0767], ["Se", "1b", "1/3", "2/3", 0.5704], ["Se", "1b", "1/3", "2/3", 0.7231], ["Se", "1b", "1/3", "2/3", 0.9232]]}}, "notes_on_the_results": {"notes": ["In a separate calculation of its elastic constants at 0 K, a strain lowered the structure's energy, so it came out mechanically unstable. These values are for it undistorted.", "Through its 6 Se, each W shares edges with 6 W. Through its 6 Se, Mo shares edges with 6 Mo.", "The strongest bonds, judged by their lengths, form layers, and the shortest contact between those is Se–Se at 3.76 Å.", "The crystal lies 11 meV per atom above another structure of this formula, one from our own calculations in space group Cmcm. That structure has a formation energy of −0.663 eV per atom and 20.7 Å³ per atom, and is listed with 18 atoms in its primitive cell. On its own mesh of k-points, that structure's gap is 1.1 eV in r²SCAN+rVV10.", "No moments survive from a start with parallel spins.", "The band gap is indirect, from A to a point near k = (0.18, 0.18, 0). The least direct gap lies at H. Here k is in the reciprocal axes of the conventional cell."]}, "run_times": {"relaxation_and_ground_state": ["The learned potential PET-MAD, first guess at the structure, which DFT may not use (9 atoms): 17 s on 4 vCPUs (AMD EPYC).", "Our DFT code, r²SCAN+rVV10 single point, 2 runs (9 atoms): 10 s (36 k-points) and 24 s (98 k-points, spin-polarised) on 4 vCPUs (AMD EPYC).", "Our DFT code, r²SCAN+rVV10 relaxation, 2 runs (9 atoms, 98 k-points): 18 s (2 steps) and 33 s (7 steps) on 4 vCPUs (AMD EPYC).", "Our DFT code, r²SCAN+rVV10 relaxation (9 atoms, 242 k-points, 2 steps): 8 s on 16 vCPUs (AMD EPYC).", "Our DFT code, r²SCAN+rVV10 single point with band energies, 2 runs (9 atoms, 98 k-points): 23 s (bands at 36 k-points) and 25 s (bands at 47 k-points) on 4 vCPUs (AMD EPYC).", "Our DFT code, r²SCAN+rVV10+SOC single point with band energies (9 atoms, 36 k-points, bands at 11 k-points): 8 s on 16 vCPUs (AMD EPYC).", "Together these used 14 vCPU-minutes."]}}